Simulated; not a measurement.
{"formula": "Dy5S7", "space_group": "C2/m", "property": "relaxed structure and formation energy", "method": {"name": "r²SCAN", "program": "our DFT code", "known_error": "On compounds of trivalent lanthanides with 4f in the core in our tests, it missed measured volumes by 1.5% and five formation enthalpies by 0.1 eV per atom on average. Its competing phases and elements may have used one too. Put on one zero, their energies agreed within 0.13 meV per atom in nine of ten, but about one magnetic run in fifty ended in another state."}, "notes": ["A learned potential took the relaxation's first steps, and DFT finished it. No distortion of lower symmetry was looked for, except any that an order of spins or orbitals brings, so the crystal may be unstable against one.", "The hull is built from a list of measured and predicted phases of these elements, in the same method. Most of those were relaxed by a learned potential and then loosely by DFT, which in a few left the potential's cell as it was.", "The states at the Fermi level are averaged over about 0.1 eV.", "A label such as Dy1 counts that element's sites, in the structure's order.", "Dy is calculated as trivalent, with its 4f electrons held in the core, so their moment and levels are left out. Its PAW file is pslibrary's, regenerated with an added f projector that was set by agreement with VASP."], "structure": {"cell": {"a": 12.82, "b": 3.797, "c": 11.579, "beta": 104.65}, "sites": [["Dy", "2a", 0, 0, 0], ["Dy", "4i", 0.1117, 0, 0.4213], ["Dy", "4i", 0.3001, 0, 0.1878], ["S", "2d", 0, 0.5, 0.5], ["S", "4i", 0.0417, 0, 0.785], ["S", "4i", 0.2592, 0, 0.6473], ["S", "4i", 0.341, 0, 0.9486]], "relaxed_in": "r²SCAN", "before_relaxation": {"source": "a calculated one from the Materials Project", "space_group": "C2/m", "cell": {"a": 12.809, "b": 3.797, "c": 11.581, "beta": 104.67}, "sites": [["Dy", "2a", 0, 0, 0], ["Dy", "4i", 0.1117, 0, 0.4214], ["Dy", "4i", 0.3004, 0, 0.188], ["S", "2d", 0, 0.5, 0.5], ["S", "4i", 0.0412, 0, 0.785], ["S", "4i", 0.2592, 0, 0.6474], ["S", "4i", 0.341, 0, 0.9488]]}}, "values": {"formation_energy_eV_per_atom": -2.396, "energy_above_hull_meV_per_atom": 0, "band_gap_eV": 0.0, "states_at_fermi_level_per_eV_per_atom": 0.11, "unenhanced_sommerfeld_coefficient_mJ_per_K2_per_mol_of_atoms": 0.26, "density_g_per_cm3": 6.32, "volume_Å3_per_atom": 22.72, "magnetic_order_without_4f_moments": "none", "dimensions_of_bonding": 3, "is_polar": false, "nearest_neighbours_Å": {"Dy–S": 2.67}, "neighbours": {"Dy1 and Dy2": "6 S at 2.67 to 2.81 Å [DyS₆ octahedron, angles 84 to 96°]", "Dy3": "7 S at 2.74 to 2.95 Å [1 more S at 3.87 Å]", "S1": "4 Dy at 2.67 Å", "S2": "4 Dy (1 at 2.67, 1 at 2.68 and 2 at 2.74 Å)", "S3": "5 Dy (2 at 2.76, 1 at 2.81 and 2 at 2.93 Å)", "S4": "5 Dy (2 at 2.74, 2 at 2.82 and 1 at 2.95 Å)"}, "shortest_distances_of_other_pairs_Å": {"Dy–Dy": 3.76}, "lowest_mixture_of_other_formulas": [{"formula": "Dy2S3", "space_group": "Ia-3", "share_of_atoms": 0.694, "formation_energy_eV_per_atom": -2.404, "structure_is_by_analogy": true}, {"formula": "Dy5S6", "space_group": "C2/m", "share_of_atoms": 0.306, "formation_energy_eV_per_atom": -2.372, "structure_is_from": "Alexandria"}], "energy_above_that_mixture_meV_per_atom": -1}, "measured": ["Measured: density 6.35 g/cm³."], "notes_on_the_results": {"notes": ["The formation energy is relative to hcp Dy (with weak ferromagnetic 5d moments in r²SCAN; another order or stacking of that metal may lie slightly lower) and orthorhombic S₈.", "No other structure of this formula was found to lie lower.", "The relaxed crystal is itself among the listed phases, one from the Materials Project, and the Materials Project or the COD lists a sample in its space group.", "Formation energies here have false steps from one lanthanide to the next. The energy above the hull mostly cancels these steps. These calculations overstate the lanthanides' contraction. In our r²SCAN tests against measured cells, insulators' volumes were typically 2% too large with Pr or Nd and 1 to 2% too small with Dy to Tm, against 0.5% too large with Y, La or Lu.", "No lower state came from starting with parallel spins.", "In r²SCAN the crystal came out without moments, but a metal with much Dy can have a lower state with weak 5d moments, as the element has. Its formation energy, and any height above the hull, would then be slightly too high."]}, "run_times": {"relaxation_and_ground_state": ["The learned potential PET-OMat, first guess at the structure, which DFT may not use (12 atoms): 9 s on 4 vCPUs (AMD EPYC).", "Our DFT code, r²SCAN single point, 2 runs (12 atoms): 5 s (120 k-points, light settings) and 12 s (36 k-points, spin-polarised) on 4 vCPUs (AMD EPYC).", "Our DFT code, r²SCAN single point, 3 runs (12 atoms): from 6 s (120 k-points, spin-polarised, light settings) to 11 s (400 k-points) on 16 vCPUs (AMD EPYC), summing to 26 s.", "Our DFT code, r²SCAN relaxation (12 atoms, 160 k-points, 5 steps): 13 s on 16 vCPUs (AMD EPYC).", "Our DFT code, r²SCAN single point with band energies (12 atoms, 180 k-points, bands at 277 k-points): 12 s on 16 vCPUs (AMD EPYC).", "Together these used 15 vCPU-minutes."]}}